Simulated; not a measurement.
{"formula": "La3YSe6", "space_group": "R-3", "property": "refractive index and optical absorption", "method": {"name": "r²SCAN+rVV10 by independent particles, moved to HSE06's gap, without excitons, local fields, phonons or spin–orbit coupling", "program": "dft", "known_error": "In our tests on 54 crystals with direct gaps over 1.2 eV, it missed the refractive index measured below the gap by 3% on average, while Abbe numbers were about a quarter too high, and absorption near the edge was often only half the measured."}, "notes": ["r²SCAN+rVV10 misplaces the f levels of La, so the transitions from or to them are unreliable.", "The onsets share the error of HSE06's gap. In our tests on 150 semiconductors to which it gave 1 to 4 eV, HSE06 missed the measured gap by 0.3 eV on average, and was up to about 1 eV too narrow in ionic ones.", "The remaining notes are on the crystal's structure and ground state.", "The gap in r²SCAN+rVV10 is typically 20 to 30% too narrow, by our tests."], "caution": "Some of these results are doubtful; see the notes after them.", "structure": {"cell": {"a": 12.41, "c": 14.558}, "sites": [["La", "18f", 0.0499, 0.2709, 0.2002], ["Y", "3a", 0, 0, 0], ["Y", "3b", 0, 0, 0.5], ["Se", "18f", 0.022, 0.2067, 0.3984], ["Se", "18f", 0.032, 0.1927, 0.8815]], "relaxed_in": "r²SCAN+rVV10", "starting_structure": "a calculated one from the Alexandria database"}, "values": {"refractive_index_at_long_wavelengths": 2.43, "electronic_permittivity": 5.89, "refractive_index_at_589_nm": 2.6, "refractive_index_at_589_nm_by_polarisation": {"across c": 2.61, "along c": 2.56}, "birefringence_at_long_wavelengths": 0.044, "birefringence_at_589_nm": 0.05, "abbe_number": 11, "onset_of_direct_absorption_at_1_per_μm_eV": 3.27, "onset_above_band_gap_eV": 0.07, "onset_of_direct_absorption_at_10_per_μm_eV": 3.46, "direct_absorption_at_589_nm_per_μm": 0, "efficiency_of_an_ideal_solar_cell_0.5_μm_thick_by_direct_absorption_percent": 2.4}, "ground_state": {"method": "r²SCAN+rVV10", "program": "dft", "energy_above_hull_meV_per_atom": 79, "magnetic_order": "none"}, "notes_on_the_results": {"notes": ["Every transition is moved up by 0.52 eV, which makes the least direct gap 3.23 eV, as in HSE06. The band gap in HSE06 is 3.20 eV, and without phonons nothing is absorbed between the two.", "The transition across r²SCAN+rVV10's least direct gap, at Γ, is weak: its Kane energy 2|p|²/m is 0.33 eV, as a mean over polarisations (0.48 across c and 0.05 along c). Several states lie at each end, and the Kane energy is summed over those at one end. The first transition at that point whose mean Kane energy is 1 eV or more lies 0.31 eV higher.", "The polarisations' onsets lie close together: their spread, from where one reaches 1 per μm to where all do, is 0.08 eV.", "Up to 10 eV, the mean ε₂, smoothed by 0.1 eV, has peaks of 8.6 at 4.3 eV and 8.1 at 7.0 eV.", "Sunlight (AM1.5G) offers 1.1 mA/cm² above the band gap of 3.20 eV, of which a film 500 nm thick on a mirror, with no reflection at its front, absorbs 0.9. With only the radiative loss of a perfect absorber with that gap, a film's efficiency would be 2.4%.", "Spin–orbit coupling, which is left out, narrows the least direct gap by 0.13 eV, and may move the onsets by as much.", "The remaining notes are on the crystal's structure and ground state.", "The crystal lies 79 meV per atom above another structure of this formula, one built by analogy with a form of La₃LuSe₆, in space group Pnnm."]}, "run_times": {"this_property": ["HSE06 single point with band energies (20 atoms, 3×3×3 k-mesh, bands at 4 k-points): 47 s on 32 vCPUs (AMD EPYC).", "r²SCAN+rVV10 single point with independent-particle optics (20 atoms, 32 k-points, 334 bands, k·p interpolation between the k-points): 3.6 min on 4 vCPUs (AMD EPYC).", "r²SCAN+rVV10 single point with independent-particle optics (20 atoms, 32 k-points, 1 k-point for the optics, 128 empty bands): 28 s on 16 vCPUs (AMD EPYC).", "Together these used 47 vCPU-minutes."]}}